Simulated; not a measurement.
{"subject": "A step of wet etching: the Si–O bond of SiF₃–OSi(NH₂)₃, attacked in water by HF, with 3 further water molecules", "context": "The cluster is a free molecule that stands for one site of silicon oxynitride, with no lattice to hold it. The etchant is met in dilute HF. Clusters and etchants are crossed systematically, so this needn't be a workable etch, and one step's rate isn't a film's etch rate.", "cluster_smiles": "N[Si](N)(N)[O:2][Si:1](F)(F)F", "etchant_smiles": "[FH:3]", "numbered_atoms": "1 is the centre, 2 leaves it, and 3 or an atom like it attacks. Protons on N, O, S and halogens are free to move, so the names are of the starting forms.", "total_charge": 0, "method": {"search": "A learned potential (OrbMol-v2), with a correction for the solvent that we fitted to DFT, searched at random for the complexes, intermediates and saddles, with protons passing directly or by way of the other molecules. It kept only paths on which the named etchant breaks the named bond, though a water may bind the centre too, and which leave the cluster's other bonds whole. So an attack by another of the molecules, on another bond or on a capping group may be faster. Most of that search ran on a quicker network that we taught to copy the potential, which then refined the lowest. All structures are closed shells, so no path by way of radicals, or of the solid's own electrons and holes, was searched.", "structures_and_vibrations": "B3LYP-D4 in PySCF, in a C-PCM continuum of water with SMD's radii (but at least 2 Å for metals), then converged the lowest candidates, followed each saddle downhill to both its ends by relaxations in short steps, and gave the vibrations, by differences of its forces. Its basis is def2-SVP on H to F, and def2-TZVP on heavier atoms without the main groups' f functions, with diffuse functions on N, chalcogens and halogens. Every structure, vibration and energy here is from DFT or beyond. ", "energies": "Final energies are single points by PySCF, in the def2-TZVPD basis with density fitting, in SMD's continuum of water at 25 °C, with SMD18's radii for Br and I and at least 2 Å for each metal. Elements past Kr have def2's scalar-relativistic core potentials, and there is no other relativity, no spin–orbit coupling and no counterpoise correction. The second continuum is C-PCM, with 1.2 times the van der Waals radii (1.32 Å for H, and at least 2.4 Å for metals) and no surface tensions. The values in a vacuum are on the same structures. There most ions with two or more negative charges don't bind their last electrons, which only the basis holds in. CCSD(T) is a composite estimate of its basis limit in a vacuum, with ωB97M-V's solvation energy added: Hartree–Fock in quadruple zeta, MP2's correlation extrapolated from triple and quadruple zeta (both by PySCF), and Psi4's DLPNO-CCSD(T) less its local MP2 in triple zeta, with its normal cut-offs, but for a tight one on pairs and looser ones on triples. The bases are jun-cc-pV(n+d)Z for H, B to F and Al to Cl, cc-pwCVnZ for the d block, and aug-cc-pwCVnZ less its highest diffuse shell for the heavier p block, with core potentials from Cu on. The d block's outer cores and the heavier p block's d shells are correlated, and other cores are frozen. On 14 small reactions of ours, the local approximation was 0.014 eV (0.6% of their mean size) from canonical CCSD(T) on average, and at most 0.04 eV (3%), and bound every complex a little too weakly.", "charges_and_bond_orders": "Charges, Wiberg's bond orders (both in intrinsic atomic orbitals) and frontier levels are ωB97M-V's in SMD. Atoms are numbered by their lines in that point's own structure, and angles are in degrees.", "free_energies": "A free energy adds to each method's energy the zero-point and thermal terms of a rigid rotor and harmonic oscillator, with Grimme's free-rotor entropy for soft modes, at 1 mol/L. Each state is the lowest arrangement that was found for it, with no symmetry number or entropy of conformers, so values are for one bond. Changes of conformer and of hydrogen bonds, the moves of protons away from an intermediate's centre or within the reactants' and products' complexes, and a metal's uptake of water are all taken to be fast.", "barriers_and_rates": "The barrier is the largest rise in free energy along the path, from the separate reactants, their complex, or any intermediate that is reached before that rise's top. B3LYP-D4, with estimated thermal terms, judges which minima off the path are so reached. But where such a minimum seemed deep enough to raise the barrier, and its way in lay within about 30 kJ/mol of that top, ωB97M-V at 25 °C settles it for all methods. Every method's barrier is along the path that is lowest by ωB97M-V, which needn't be its own lowest. Rates are Eyring's, with no tunnelling or recrossing. The continuum is that of pure water at 25 °C at every temperature, which is a rough stand-in for a hot or concentrated bath, and its own entropy is counted in the energy. Bringing molecules together costs a gas's entropy here, so a barrier from the separate reactants probably grows too fast with temperature, by roughly 15 kJ/mol in 100 K, and these rates give no reliable activation energy."}, "known_errors": "These calculations missed their check against measurements, in every method. On 31 measured rates of molecules in water, ωB97M-V's barriers are 13 kJ/mol (17%) off on average, which is over a hundredfold in rate. It orders 49 of 53 clearly different pairs of molecules' rates rightly, but its differences are about as far off as the measured ones are large. Against 19 etch rates of Si, Ge and their compounds, each taken as one site's barrier, it's 27 kJ/mol (30%) off, and orders only 16 of 21 clear pairs rightly, so it doesn't predict selectivities. Its 22 activation energies are 30 kJ/mol (51%) too low on average. No molecule tested an oxidation, fluoride's attack on Si, or any bond of Si or Ge but Si–O, and nothing tested HfO₂, ZrO₂, a low-k film or any III–V compound but AlN. For Si–O bonds, ωB97M-V's barriers are 13 kJ/mol (19%) too high on average for four methylsiloxanes with H₃O⁺ and OH⁻, but 30 (30%) too low against six etch rates of silica. In our own tests, three new searches in place of the one, with an earlier and less thorough way of following them up, moved 102 barriers by 4 kJ/mol (6%) on average, 13 of them by over 10, and by at most 26. Converging and vibrating the structures again in a triple-zeta basis on every atom moved 21 smaller cases' barriers by 1.2 kJ/mol (1.4%) on average, and by at most 4. The forces leave out the grid's response. Adding it, on a finer grid, moved 34 structures' free energies by 0.3 kJ/mol on average (0.4% of a typical barrier), and by at most 3.", "separate_reactants": {"about": "The zero of every level is the cluster alone at 1 mol/L, and the etchant together with its waters at 1 mol/L, each in the continuum.", "cluster": {"centre": "Si6", "centre's_charge": 2.14, "centre's_neighbours": [{"atoms": "Si6–O5", "group": "O(Si), which leaves", "length_ang": 1.574, "bond_order": 0.83, "charge": -1.02, "hydrogen_bonds_accepted": 0}, {"atoms": "Si6–F7", "group": "F", "length_ang": 1.587, "bond_order": 0.66, "charge": -0.57, "hydrogen_bonds_accepted": 0, "angle_from_the_leaving_atom": 111}, {"atoms": "Si6–F8", "group": "F", "length_ang": 1.589, "bond_order": 0.65, "charge": -0.57, "hydrogen_bonds_accepted": 0, "angle_from_the_leaving_atom": 113}, {"atoms": "Si6–F9", "group": "F", "length_ang": 1.588, "bond_order": 0.66, "charge": -0.57, "hydrogen_bonds_accepted": 0, "angle_from_the_leaving_atom": 113}], "highest_filled_eV": -9.486, "lowest_empty_eV": 0.623}, "etchant_with_its_waters": {"molecules": "HF + 3 H₂O", "highest_filled_eV": -11.694}}, "mechanism": "associative: the centre takes a new group, and the bond breaks afterwards", "lowest_path_found": [{"point": "the reactants' complex", "molecules": "Si₂H₇N₃OF₃⁺ + F⁻ + 3 H₂O", "free_energy_at_25_C_kJ_per_mol": {"ωB97M-V": 10.2, "PBE0-D3(BJ)": 7.5, "r²SCAN-D4": 3.7, "LC-ωPBE-D3(BJ)": 7.4, "ωB97M-V in C-PCM": 15.7}, "energy_without_thermal_terms_by_ωB97M-V_kJ_per_mol": -50.7, "centre": "Si6", "centre's_charge": 2.14, "centre's_neighbours": [{"atoms": "Si6–O5", "group": "O(Si), which leaves", "length_ang": 1.573, "bond_order": 0.79, "charge": -1.01, "hydrogen_bonds_accepted": 0}, {"atoms": "Si6–F7", "group": "F", "length_ang": 1.584, "bond_order": 0.66, "charge": -0.56, "hydrogen_bonds_accepted": 0, "angle_from_the_leaving_atom": 113}, {"atoms": "Si6–F8", "group": "F", "length_ang": 1.583, "bond_order": 0.66, "charge": -0.56, "hydrogen_bonds_accepted": 0, "angle_from_the_leaving_atom": 113}, {"atoms": "Si6–F9", "group": "F", "length_ang": 1.589, "bond_order": 0.66, "charge": -0.57, "hydrogen_bonds_accepted": 0, "angle_from_the_leaving_atom": 111}]}, {"point": "held point 1", "what": "No lower saddle was found for this part, in which Si6–O11 forms. In its place this is the structure relaxed with Si6–O11 held apart, from which DFT falls to the bonded side when it's let go.", "force_left_on_that_bond_eV_per_ang": 0.02, "free_energy_at_25_C_kJ_per_mol": {"ωB97M-V": 10.1, "PBE0-D3(BJ)": 7.0, "r²SCAN-D4": 2.9, "LC-ωPBE-D3(BJ)": 5.8, "ωB97M-V in C-PCM": 19.0}, "energy_without_thermal_terms_by_ωB97M-V_kJ_per_mol": -50.9, "note": "By ωB97M-V, with the thermal terms, it lies under a neighbouring minimum, and so is no barrier from that side.", "centre": "Si6", "centre's_charge": 2.14, "centre's_neighbours": [{"atoms": "Si6–O5", "group": "O(Si), which leaves", "length_ang": 1.571, "bond_order": 0.79, "charge": -1.01, "hydrogen_bonds_accepted": 0}, {"atoms": "Si6–F7", "group": "F", "length_ang": 1.585, "bond_order": 0.66, "charge": -0.57, "hydrogen_bonds_accepted": 0, "angle_from_the_leaving_atom": 112}, {"atoms": "Si6–F8", "group": "F", "length_ang": 1.588, "bond_order": 0.66, "charge": -0.57, "hydrogen_bonds_accepted": 0, "angle_from_the_leaving_atom": 111}, {"atoms": "Si6–F9", "group": "F", "length_ang": 1.582, "bond_order": 0.66, "charge": -0.56, "hydrogen_bonds_accepted": 0, "angle_from_the_leaving_atom": 114}, {"atoms": "Si6–O11", "group": "OH₂", "length_ang": 3.369, "bond_order": 0, "charge": -0.85, "hydrogen_bonds_accepted": 0, "angle_from_the_leaving_atom": 74}]}, {"point": "intermediate 1", "what": "an adduct", "molecules": "Si₂H₉N₃O₂F₃⁺ + F⁻ + 2 H₂O", "free_energy_at_25_C_kJ_per_mol": {"ωB97M-V": -10.3, "PBE0-D3(BJ)": -14.1, "r²SCAN-D4": -19.5, "LC-ωPBE-D3(BJ)": -16.9, "ωB97M-V in C-PCM": -5.0}, "energy_without_thermal_terms_by_ωB97M-V_kJ_per_mol": -85.1, "centre": "Si6", "centre's_charge": 2.04, "centre's_neighbours": [{"atoms": "Si6–O5", "group": "O(Si), which leaves", "length_ang": 1.632, "bond_order": 0.69, "charge": -1.02, "hydrogen_bonds_accepted": 0}, {"atoms": "Si6–F7", "group": "F", "length_ang": 1.631, "bond_order": 0.6, "charge": -0.6, "hydrogen_bonds_accepted": 0, "angle_from_the_leaving_atom": 118}, {"atoms": "Si6–F8", "group": "F", "length_ang": 1.671, "bond_order": 0.55, "charge": -0.63, "hydrogen_bonds_accepted": 0, "angle_from_the_leaving_atom": 95}, {"atoms": "Si6–F9", "group": "F", "length_ang": 1.631, "bond_order": 0.6, "charge": -0.6, "hydrogen_bonds_accepted": 0, "angle_from_the_leaving_atom": 117}, {"atoms": "Si6–O11", "group": "OH₂", "length_ang": 1.833, "bond_order": 0.46, "charge": -0.74, "hydrogen_bonds_accepted": 0, "angle_from_the_leaving_atom": 94}]}, {"point": "saddle 1", "what": "Between the two ends of its descents, H16 moves from O11 to F10 and H22 moves from O12 to O11.", "unstable_mode_per_cm": "489i", "that_mode_mostly_changes": ["O11–H22", "O12–H22"], "free_energy_at_25_C_kJ_per_mol": {"ωB97M-V": -1.5, "PBE0-D3(BJ)": -8.7, "r²SCAN-D4": -17.9, "LC-ωPBE-D3(BJ)": -11.5, "ωB97M-V in C-PCM": 9.0}, "energy_without_thermal_terms_by_ωB97M-V_kJ_per_mol": -70.2, "centre": "Si6", "centre's_charge": 2.03, "centre's_neighbours": [{"atoms": "Si6–O5", "group": "O(Si), which leaves", "length_ang": 1.649, "bond_order": 0.67, "charge": -1.02, "hydrogen_bonds_accepted": 0}, {"atoms": "Si6–F7", "group": "F", "length_ang": 1.638, "bond_order": 0.61, "charge": -0.6, "hydrogen_bonds_accepted": 0, "angle_from_the_leaving_atom": 118}, {"atoms": "Si6–F8", "group": "F", "length_ang": 1.686, "bond_order": 0.52, "charge": -0.65, "hydrogen_bonds_accepted": 0, "angle_from_the_leaving_atom": 94}, {"atoms": "Si6–F9", "group": "F", "length_ang": 1.688, "bond_order": 0.52, "charge": -0.65, "hydrogen_bonds_accepted": 0, "angle_from_the_leaving_atom": 93}, {"atoms": "Si6–O12", "group": "OH₂", "length_ang": 1.717, "bond_order": 0.58, "charge": -0.77, "hydrogen_bonds_accepted": 0, "angle_from_the_leaving_atom": 117}], "other_changing_bonds": [{"atoms": "F10–H16", "length_ang": 1.473, "bond_order": 0.18}, {"atoms": "O11–H16", "length_ang": 1.026, "bond_order": 0.66}, {"atoms": "O11–H22", "length_ang": 1.266, "bond_order": 0.37}, {"atoms": "O12–H22", "length_ang": 1.159, "bond_order": 0.46}]}, {"point": "intermediate 2", "what": "an adduct", "molecules": "Si₂H₈N₃O₂F₃ + HF + 2 H₂O", "free_energy_at_25_C_kJ_per_mol": {"ωB97M-V": -23.9, "PBE0-D3(BJ)": -29.3, "r²SCAN-D4": -32.9, "LC-ωPBE-D3(BJ)": -31.7, "ωB97M-V in C-PCM": -17.1}, "energy_without_thermal_terms_by_ωB97M-V_kJ_per_mol": -95.4, "centre": "Si6", "centre's_charge": 2.01, "centre's_neighbours": [{"atoms": "Si6–O5", "group": "O(Si), which leaves", "length_ang": 1.66, "bond_order": 0.65, "charge": -1.01, "hydrogen_bonds_accepted": 0}, {"atoms": "Si6–F7", "group": "F", "length_ang": 1.641, "bond_order": 0.6, "charge": -0.6, "hydrogen_bonds_accepted": 0, "angle_from_the_leaving_atom": 117}, {"atoms": "Si6–F8", "group": "F", "length_ang": 1.701, "bond_order": 0.51, "charge": -0.65, "hydrogen_bonds_accepted": 0, "angle_from_the_leaving_atom": 91}, {"atoms": "Si6–F9", "group": "F", "length_ang": 1.706, "bond_order": 0.49, "charge": -0.65, "hydrogen_bonds_accepted": 0, "angle_from_the_leaving_atom": 92}, {"atoms": "Si6–O12", "group": "OH", "length_ang": 1.679, "bond_order": 0.68, "charge": -0.88, "hydrogen_bonds_accepted": 1, "angle_from_the_leaving_atom": 120}]}, {"point": "saddle 2", "what": "Between the two ends of its descents, Si6–F10 forms and H24 moves from F10 to O11.", "unstable_mode_per_cm": "137i", "that_mode_mostly_changes": ["Si6–F10", "O11–H24"], "free_energy_at_25_C_kJ_per_mol": {"ωB97M-V": 8.1, "PBE0-D3(BJ)": 13.0, "r²SCAN-D4": 0.3, "LC-ωPBE-D3(BJ)": 6.4, "ωB97M-V in C-PCM": 16.7}, "energy_without_thermal_terms_by_ωB97M-V_kJ_per_mol": -66.0, "centre": "Si6", "centre's_charge": 1.97, "centre's_neighbours": [{"atoms": "Si6–O5", "group": "O(Si), which leaves", "length_ang": 1.713, "bond_order": 0.58, "charge": -1.02, "hydrogen_bonds_accepted": 0}, {"atoms": "Si6–F7", "group": "F", "length_ang": 1.684, "bond_order": 0.54, "charge": -0.63, "hydrogen_bonds_accepted": 0, "angle_from_the_leaving_atom": 166}, {"atoms": "Si6–F8", "group": "F", "length_ang": 1.659, "bond_order": 0.55, "charge": -0.63, "hydrogen_bonds_accepted": 0, "angle_from_the_leaving_atom": 98}, {"atoms": "Si6–F9", "group": "F", "length_ang": 1.699, "bond_order": 0.52, "charge": -0.62, "hydrogen_bonds_accepted": 1, "angle_from_the_leaving_atom": 90}, {"atoms": "Si6–F10", "group": "FH", "length_ang": 2.29, "bond_order": 0.17, "charge": -0.55, "hydrogen_bonds_accepted": 0, "angle_from_the_leaving_atom": 86}, {"atoms": "Si6–O12", "group": "OH", "length_ang": 1.714, "bond_order": 0.62, "charge": -0.89, "hydrogen_bonds_accepted": 1, "angle_from_the_leaving_atom": 89}], "other_changing_bonds": [{"atoms": "F10–H24", "length_ang": 1.086, "bond_order": 0.46}, {"atoms": "O11–H24", "length_ang": 1.28, "bond_order": 0.36}]}, {"point": "intermediate 3", "what": "an adduct", "molecules": "Si₂H₉N₃O₂F₄ + 2 H₂O", "free_energy_at_25_C_kJ_per_mol": {"ωB97M-V": -23.7, "PBE0-D3(BJ)": -18.2, "r²SCAN-D4": -29.0, "LC-ωPBE-D3(BJ)": -28.0, "ωB97M-V in C-PCM": -13.1}, "energy_without_thermal_terms_by_ωB97M-V_kJ_per_mol": -108.1, "centre": "Si6", "centre's_charge": 1.96, "centre's_neighbours": [{"atoms": "Si6–O5", "group": "O(Si), which leaves", "length_ang": 1.789, "bond_order": 0.49, "charge": -1.0, "hydrogen_bonds_accepted": 0}, {"atoms": "Si6–F7", "group": "F", "length_ang": 1.708, "bond_order": 0.51, "charge": -0.66, "hydrogen_bonds_accepted": 0, "angle_from_the_leaving_atom": 179}, {"atoms": "Si6–F8", "group": "F", "length_ang": 1.709, "bond_order": 0.5, "charge": -0.66, "hydrogen_bonds_accepted": 0, "angle_from_the_leaving_atom": 91}, {"atoms": "Si6–F9", "group": "F", "length_ang": 1.702, "bond_order": 0.51, "charge": -0.65, "hydrogen_bonds_accepted": 0, "angle_from_the_leaving_atom": 89}, {"atoms": "Si6–F10", "group": "F", "length_ang": 1.737, "bond_order": 0.46, "charge": -0.62, "hydrogen_bonds_accepted": 1, "angle_from_the_leaving_atom": 89}, {"atoms": "Si6–O11", "group": "OH", "length_ang": 1.786, "bond_order": 0.52, "charge": -0.88, "hydrogen_bonds_accepted": 2, "angle_from_the_leaving_atom": 90}]}, {"point": "saddle 3", "what": "Between the two ends of its descents, H22 moves from O11 to O5.", "unstable_mode_per_cm": "406i", "that_mode_mostly_changes": ["O5–H22", "O11–H22"], "free_energy_at_25_C_kJ_per_mol": {"ωB97M-V": -12.4, "PBE0-D3(BJ)": -6.8, "r²SCAN-D4": -22.9, "LC-ωPBE-D3(BJ)": -15.8, "ωB97M-V in C-PCM": -0.1}, "energy_without_thermal_terms_by_ωB97M-V_kJ_per_mol": -84.5, "centre": "Si6", "centre's_charge": 1.96, "centre's_neighbours": [{"atoms": "Si6–O5", "group": "O(Si), which leaves", "length_ang": 1.89, "bond_order": 0.4, "charge": -0.93, "hydrogen_bonds_accepted": 1}, {"atoms": "Si6–F7", "group": "F", "length_ang": 1.714, "bond_order": 0.48, "charge": -0.64, "hydrogen_bonds_accepted": 0, "angle_from_the_leaving_atom": 87}, {"atoms": "Si6–F8", "group": "F", "length_ang": 1.73, "bond_order": 0.48, "charge": -0.63, "hydrogen_bonds_accepted": 1, "angle_from_the_leaving_atom": 87}, {"atoms": "Si6–F9", "group": "F", "length_ang": 1.693, "bond_order": 0.52, "charge": -0.65, "hydrogen_bonds_accepted": 0, "angle_from_the_leaving_atom": 176}, {"atoms": "Si6–F10", "group": "F", "length_ang": 1.683, "bond_order": 0.51, "charge": -0.65, "hydrogen_bonds_accepted": 0, "angle_from_the_leaving_atom": 88}, {"atoms": "Si6–O13", "group": "OH", "length_ang": 1.746, "bond_order": 0.57, "charge": -0.89, "hydrogen_bonds_accepted": 1, "angle_from_the_leaving_atom": 91}], "other_changing_bonds": [{"atoms": "O5–H22", "length_ang": 1.267, "bond_order": 0.35}, {"atoms": "O11–H22", "length_ang": 1.158, "bond_order": 0.47}]}, {"point": "intermediate 4", "what": "an adduct", "molecules": "Si₂H₉N₃O₂F₄ + 2 H₂O", "free_energy_at_25_C_kJ_per_mol": {"ωB97M-V": -20.8, "PBE0-D3(BJ)": -10.8, "r²SCAN-D4": -24.6, "LC-ωPBE-D3(BJ)": -21.0, "ωB97M-V in C-PCM": -12.0}, "energy_without_thermal_terms_by_ωB97M-V_kJ_per_mol": -95.7, "centre": "Si6", "centre's_charge": 1.98, "centre's_neighbours": [{"atoms": "Si6–O5", "group": "OH(Si), which leaves", "length_ang": 2.014, "bond_order": 0.31, "charge": -0.85, "hydrogen_bonds_accepted": 0}, {"atoms": "Si6–F7", "group": "F", "length_ang": 1.704, "bond_order": 0.49, "charge": -0.64, "hydrogen_bonds_accepted": 0, "angle_from_the_leaving_atom": 84}, {"atoms": "Si6–F8", "group": "F", "length_ang": 1.717, "bond_order": 0.49, "charge": -0.62, "hydrogen_bonds_accepted": 1, "angle_from_the_leaving_atom": 84}, {"atoms": "Si6–F9", "group": "F", "length_ang": 1.674, "bond_order": 0.54, "charge": -0.64, "hydrogen_bonds_accepted": 0, "angle_from_the_leaving_atom": 175}, {"atoms": "Si6–F10", "group": "F", "length_ang": 1.673, "bond_order": 0.53, "charge": -0.64, "hydrogen_bonds_accepted": 0, "angle_from_the_leaving_atom": 86}, {"atoms": "Si6–O11", "group": "OH", "length_ang": 1.726, "bond_order": 0.6, "charge": -0.9, "hydrogen_bonds_accepted": 1, "angle_from_the_leaving_atom": 89}]}, {"point": "saddle 4", "what": "Between the two ends of its descents, Si6–O5 breaks.", "unstable_mode_per_cm": "37i", "that_mode_mostly_changes": ["O5–Si6"], "free_energy_at_25_C_kJ_per_mol": {"ωB97M-V": -19.4, "PBE0-D3(BJ)": -9.3, "r²SCAN-D4": -21.5, "LC-ωPBE-D3(BJ)": -17.0, "ωB97M-V in C-PCM": -11.9}, "energy_without_thermal_terms_by_ωB97M-V_kJ_per_mol": -92.2, "centre": "Si6", "centre's_charge": 2.01, "centre's_neighbours": [{"atoms": "Si6–O5", "group": "OH(Si), which leaves", "length_ang": 2.512, "bond_order": 0.13, "charge": -0.88, "hydrogen_bonds_accepted": 0}, {"atoms": "Si6–F7", "group": "F", "length_ang": 1.702, "bond_order": 0.51, "charge": -0.62, "hydrogen_bonds_accepted": 1, "angle_from_the_leaving_atom": 82}, {"atoms": "Si6–F8", "group": "F", "length_ang": 1.669, "bond_order": 0.55, "charge": -0.62, "hydrogen_bonds_accepted": 0, "angle_from_the_leaving_atom": 77}, {"atoms": "Si6–F9", "group": "F", "length_ang": 1.643, "bond_order": 0.57, "charge": -0.62, "hydrogen_bonds_accepted": 0, "angle_from_the_leaving_atom": 175}, {"atoms": "Si6–F10", "group": "F", "length_ang": 1.666, "bond_order": 0.54, "charge": -0.63, "hydrogen_bonds_accepted": 0, "angle_from_the_leaving_atom": 83}, {"atoms": "Si6–O11", "group": "OH", "length_ang": 1.699, "bond_order": 0.64, "charge": -0.89, "hydrogen_bonds_accepted": 1, "angle_from_the_leaving_atom": 83}]}, {"point": "the products' complex", "molecules": "SiHOF₄⁻ + SiH₈N₃O⁺ + 2 H₂O", "free_energy_at_25_C_kJ_per_mol": {"ωB97M-V": -39.5, "PBE0-D3(BJ)": -38.2, "r²SCAN-D4": -42.5, "LC-ωPBE-D3(BJ)": -39.9, "ωB97M-V in C-PCM": -31.3}, "energy_without_thermal_terms_by_ωB97M-V_kJ_per_mol": -111.3, "centre": "Si6", "centre's_charge": 2.06, "centre's_neighbours": [{"atoms": "Si6–O5", "group": "OH(Si), which leaves", "length_ang": 3.836, "bond_order": 0, "charge": -0.9, "hydrogen_bonds_accepted": 1}, {"atoms": "Si6–F7", "group": "F", "length_ang": 1.699, "bond_order": 0.5, "charge": -0.63, "hydrogen_bonds_accepted": 1}, {"atoms": "Si6–F8", "group": "F", "length_ang": 1.641, "bond_order": 0.58, "charge": -0.59, "hydrogen_bonds_accepted": 1}, {"atoms": "Si6–F9", "group": "F", "length_ang": 1.631, "bond_order": 0.6, "charge": -0.6, "hydrogen_bonds_accepted": 0}, {"atoms": "Si6–F10", "group": "F", "length_ang": 1.685, "bond_order": 0.53, "charge": -0.64, "hydrogen_bonds_accepted": 0}, {"atoms": "Si6–O11", "group": "OH", "length_ang": 1.669, "bond_order": 0.69, "charge": -0.88, "hydrogen_bonds_accepted": 1}]}], "barrier": {"at_25_C_kJ_per_mol": {"ωB97M-V": 35.2, "PBE0-D3(BJ)": 42.3, "r²SCAN-D4": 33.2, "LC-ωPBE-D3(BJ)": 38.1, "ωB97M-V in C-PCM": 35.8}, "range_over_the_methods_kJ_per_mol": 9.1, "that_range_as_percent_of_ωB97M-V's_barrier": 26, "by_ωB97M-V_it_runs": "from intermediate 6, a side well that is reached more easily than that top, to saddle 3", "its_parts_by_ωB97M-V_kJ_per_mol": {"energy_in_a_vacuum": 64.3, "the_continuum": -21.6, "zero_point_energy": -10.4, "thermal_enthalpy": -3.0, "minus_T_times_entropy": 5.8}, "the_same_rise_by_the_structures'_B3LYP-D4_kJ_per_mol": 32.8}, "rates": [{"celsius": 25, "barrier_by_ωB97M-V_kJ_per_mol": 35.2, "log10_of_the_rate_per_second_with_1_mol_per_L_of_etchant": {"ωB97M-V": 6.6, "PBE0-D3(BJ)": 5.4, "r²SCAN-D4": 7.0, "LC-ωPBE-D3(BJ)": 6.1, "ωB97M-V in C-PCM": 6.5}}, {"celsius": 80, "barrier_by_ωB97M-V_kJ_per_mol": 36.1, "log10_of_the_rate_per_second_with_1_mol_per_L_of_etchant": {"ωB97M-V": 7.5, "PBE0-D3(BJ)": 6.5, "r²SCAN-D4": 7.9, "LC-ωPBE-D3(BJ)": 7.1, "ωB97M-V in C-PCM": 7.4}}], "another_path": {"mechanism": "associative: the centre takes a new group, and the bond breaks afterwards", "points": ["the reactants' complex", {"point": "saddle 5", "what": "Between the two ends of its descents, Si6–F10 forms.", "unstable_mode_per_cm": "51i", "that_mode_mostly_changes": ["Si6–F10"], "free_energy_at_25_C_kJ_per_mol": {"ωB97M-V": 10.3, "PBE0-D3(BJ)": 10.6, "r²SCAN-D4": 3.9, "LC-ωPBE-D3(BJ)": 10.2, "ωB97M-V in C-PCM": 17.8}, "energy_without_thermal_terms_by_ωB97M-V_kJ_per_mol": -54.6, "centre": "Si6", "centre's_charge": 2.12, "centre's_neighbours": [{"atoms": "Si6–O5", "group": "O(Si), which leaves", "length_ang": 1.584, "bond_order": 0.78, "charge": -1.01, "hydrogen_bonds_accepted": 0}, {"atoms": "Si6–F7", "group": "F", "length_ang": 1.597, "bond_order": 0.64, "charge": -0.58, "hydrogen_bonds_accepted": 0, "angle_from_the_leaving_atom": 107}, {"atoms": "Si6–F8", "group": "F", "length_ang": 1.583, "bond_order": 0.66, "charge": -0.56, "hydrogen_bonds_accepted": 0, "angle_from_the_leaving_atom": 115}, {"atoms": "Si6–F9", "group": "F", "length_ang": 1.584, "bond_order": 0.66, "charge": -0.56, "hydrogen_bonds_accepted": 0, "angle_from_the_leaving_atom": 116}, {"atoms": "Si6–F10", "group": "F", "length_ang": 2.777, "bond_order": 0.08, "charge": -0.68, "hydrogen_bonds_accepted": 3, "angle_from_the_leaving_atom": 79}]}, {"point": "intermediate 5", "what": "an adduct", "molecules": "Si₂H₇N₃OF₄ + 3 H₂O", "free_energy_at_25_C_kJ_per_mol": {"ωB97M-V": -46.0, "PBE0-D3(BJ)": -42.8, "r²SCAN-D4": -46.7, "LC-ωPBE-D3(BJ)": -45.7, "ωB97M-V in C-PCM": -39.1}, "energy_without_thermal_terms_by_ωB97M-V_kJ_per_mol": -115.1, "centre": "Si6", "centre's_charge": 2.05, "centre's_neighbours": [{"atoms": "Si6–O5", "group": "O(Si), which leaves", "length_ang": 1.645, "bond_order": 0.68, "charge": -1.02, "hydrogen_bonds_accepted": 0}, {"atoms": "Si6–F7", "group": "F", "length_ang": 1.643, "bond_order": 0.58, "charge": -0.59, "hydrogen_bonds_accepted": 1, "angle_from_the_leaving_atom": 120}, {"atoms": "Si6–F8", "group": "F", "length_ang": 1.68, "bond_order": 0.54, "charge": -0.64, "hydrogen_bonds_accepted": 0, "angle_from_the_leaving_atom": 92}, {"atoms": "Si6–F9", "group": "F", "length_ang": 1.633, "bond_order": 0.6, "charge": -0.6, "hydrogen_bonds_accepted": 0, "angle_from_the_leaving_atom": 121}, {"atoms": "Si6–F10", "group": "F", "length_ang": 1.719, "bond_order": 0.49, "charge": -0.62, "hydrogen_bonds_accepted": 1, "angle_from_the_leaving_atom": 92}]}, {"point": "saddle 6", "what": "Between the two ends of its descents, Si6–O13 forms.", "unstable_mode_per_cm": "85i", "that_mode_mostly_changes": ["Si6–O13"], "free_energy_at_25_C_kJ_per_mol": {"ωB97M-V": -33.4, "PBE0-D3(BJ)": -23.5, "r²SCAN-D4": -33.2, "LC-ωPBE-D3(BJ)": -30.4, "ωB97M-V in C-PCM": -27.3}, "energy_without_thermal_terms_by_ωB97M-V_kJ_per_mol": -101.8, "centre": "Si6", "centre's_charge": 2.03, "centre's_neighbours": [{"atoms": "Si6–O5", "group": "O(Si), which leaves", "length_ang": 1.675, "bond_order": 0.64, "charge": -1.02, "hydrogen_bonds_accepted": 0}, {"atoms": "Si6–F7", "group": "F", "length_ang": 1.697, "bond_order": 0.51, "charge": -0.61, "hydrogen_bonds_accepted": 1, "angle_from_the_leaving_atom": 89}, {"atoms": "Si6–F8", "group": "F", "length_ang": 1.633, "bond_order": 0.58, "charge": -0.61, "hydrogen_bonds_accepted": 0, "angle_from_the_leaving_atom": 107}, {"atoms": "Si6–F9", "group": "F", "length_ang": 1.652, "bond_order": 0.58, "charge": -0.61, "hydrogen_bonds_accepted": 0, "angle_from_the_leaving_atom": 149}, {"atoms": "Si6–F10", "group": "F", "length_ang": 1.689, "bond_order": 0.52, "charge": -0.63, "hydrogen_bonds_accepted": 0, "angle_from_the_leaving_atom": 91}, {"atoms": "Si6–O13", "group": "OH₂", "length_ang": 2.796, "bond_order": 0.08, "charge": -0.76, "hydrogen_bonds_accepted": 1, "angle_from_the_leaving_atom": 75}]}, {"point": "intermediate 6", "what": "an adduct", "molecules": "Si₂H₉N₃O₂F₄ + 2 H₂O", "free_energy_at_25_C_kJ_per_mol": {"ωB97M-V": -47.5, "PBE0-D3(BJ)": -39.4, "r²SCAN-D4": -50.6, "LC-ωPBE-D3(BJ)": -48.7, "ωB97M-V in C-PCM": -35.9}, "energy_without_thermal_terms_by_ωB97M-V_kJ_per_mol": -127.2, "centre": "Si6", "centre's_charge": 1.98, "centre's_neighbours": [{"atoms": "Si6–O5", "group": "O(Si), which leaves", "length_ang": 1.73, "bond_order": 0.55, "charge": -1.02, "hydrogen_bonds_accepted": 0}, {"atoms": "Si6–F7", "group": "F", "length_ang": 1.682, "bond_order": 0.53, "charge": -0.64, "hydrogen_bonds_accepted": 0, "angle_from_the_leaving_atom": 94}, {"atoms": "Si6–F8", "group": "F", "length_ang": 1.685, "bond_order": 0.52, "charge": -0.65, "hydrogen_bonds_accepted": 0, "angle_from_the_leaving_atom": 91}, {"atoms": "Si6–F9", "group": "F", "length_ang": 1.695, "bond_order": 0.52, "charge": -0.65, "hydrogen_bonds_accepted": 0, "angle_from_the_leaving_atom": 172}, {"atoms": "Si6–F10", "group": "F", "length_ang": 1.729, "bond_order": 0.47, "charge": -0.62, "hydrogen_bonds_accepted": 1, "angle_from_the_leaving_atom": 91}, {"atoms": "Si6–O11", "group": "OH₂", "length_ang": 1.918, "bond_order": 0.38, "charge": -0.7, "hydrogen_bonds_accepted": 0, "angle_from_the_leaving_atom": 87}]}, {"point": "saddle 7", "what": "Between the two ends of its descents, H14 moves from O12 to N1 and H23 moves from O13 to O12.", "unstable_mode_per_cm": "888i", "that_mode_mostly_changes": ["N1–H14", "O12–H14"], "free_energy_at_25_C_kJ_per_mol": {"ωB97M-V": -24.4, "PBE0-D3(BJ)": -23.8, "r²SCAN-D4": -39.6, "LC-ωPBE-D3(BJ)": -31.0, "ωB97M-V in C-PCM": -11.9}, "energy_without_thermal_terms_by_ωB97M-V_kJ_per_mol": -92.8, "note": "By ωB97M-V, with the thermal terms, it lies under a neighbouring minimum, and so is no barrier from that side.", "centre": "Si6", "centre's_charge": 1.95, "centre's_neighbours": [{"atoms": "Si6–O5", "group": "O(Si), which leaves", "length_ang": 1.77, "bond_order": 0.51, "charge": -1.01, "hydrogen_bonds_accepted": 0}, {"atoms": "Si6–F7", "group": "F", "length_ang": 1.7, "bond_order": 0.5, "charge": -0.66, "hydrogen_bonds_accepted": 0, "angle_from_the_leaving_atom": 90}, {"atoms": "Si6–F8", "group": "F", "length_ang": 1.737, "bond_order": 0.47, "charge": -0.65, "hydrogen_bonds_accepted": 0, "angle_from_the_leaving_atom": 89}, {"atoms": "Si6–F9", "group": "F", "length_ang": 1.706, "bond_order": 0.51, "charge": -0.65, "hydrogen_bonds_accepted": 0, "angle_from_the_leaving_atom": 179}, {"atoms": "Si6–F10", "group": "F", "length_ang": 1.734, "bond_order": 0.47, "charge": -0.62, "hydrogen_bonds_accepted": 1, "angle_from_the_leaving_atom": 91}, {"atoms": "Si6–O13", "group": "OH", "length_ang": 1.782, "bond_order": 0.52, "charge": -0.85, "hydrogen_bonds_accepted": 1, "angle_from_the_leaving_atom": 90}], "other_changing_bonds": [{"atoms": "N1–H14", "length_ang": 1.335, "bond_order": 0.39}, {"atoms": "O12–H14", "length_ang": 1.182, "bond_order": 0.46}, {"atoms": "O12–H23", "length_ang": 1.075, "bond_order": 0.57}, {"atoms": "O13–H23", "length_ang": 1.397, "bond_order": 0.27}]}, "intermediate 3", "saddle 3", "intermediate 4", "saddle 4", "the products' complex"], "barrier_at_25_C_kJ_per_mol": {"ωB97M-V": 35.2, "PBE0-D3(BJ)": 39.8, "r²SCAN-D4": 36.8, "LC-ωPBE-D3(BJ)": 41.9, "ωB97M-V in C-PCM": 39.1}}, "net_reaction": {"about": "That bond's reaction with the neutral reagent, between separate molecules in the continuum with no explicit water, each at 1 mol/L but for water, which is pure. Against eight measured equilibria, ωB97M-V's net reactions are 28 kJ/mol (109%) too favourable for the four in which HF replaces a borate's OH, and 6 (47%) off on average for the rest. Against the NBS tables (Wagman et al., J. Phys. Chem. Ref. Data 11, Suppl. 2, 1982), ωB97M-V in SMD hydrates a lone HF 14 kJ/mol (43%) too weakly, and a water 4 kJ/mol (16%) too strongly, which by itself makes the side with HF too high.", "smiles": "F + N[Si](N)(N)O[Si](F)(F)F >> F[Si](F)(F)F + N[Si](N)(N)O", "free_energy_at_25_C_kJ_per_mol": {"ωB97M-V": -1.8, "PBE0-D3(BJ)": -0.1, "r²SCAN-D4": -5.2, "LC-ωPBE-D3(BJ)": 2.9, "CCSD(T)": -3.9, "ωB97M-V in C-PCM": 0.9}, "energy_without_thermal_terms_by_ωB97M-V_kJ_per_mol": 5.8}, "other_saddles_or_held_points": {"about": "These are the structures' own B3LYP-D4 energies, with no thermal terms, above the reactants' complex. None is on the paths above.", "list": [{"between": ["intermediate 4", "an adduct"], "is_a_saddle": true, "energy_kJ_per_mol": 6.0, "changing_bonds_ang": ["N–H 1.33", "O–H 1.18"]}, {"between": ["intermediate 6", "intermediate 1"], "is_a_saddle": true, "energy_kJ_per_mol": 9.8, "changing_bonds_ang": ["Si–F 2.91"]}]}, "starts_in_the_search": 9624, "series": ["SiF₃ bound to another Si through O, in which what changes is the group that leaves", "SiF₃–OSi(NH₂)₃ with each etchant"], "structures_ang": {"the separate cluster": ["N -1.439 -0.045 1.647", "Si -0.482 -0.443 0.292", "N -1.521 -1.065 -0.890", "N 0.865 -1.498 0.346", "O 0.237 1.044 -0.050", "Si 1.352 1.809 -0.855", "F 0.982 3.342 -1.035", "F 1.585 1.226 -2.314", "F 2.766 1.776 -0.133", "H -2.011 -0.763 2.087", "H -1.089 0.612 2.341", "H -1.176 -1.535 -1.723", "H -2.473 -0.728 -1.004", "H 0.706 -2.501 0.424", "H 1.698 -1.232 0.868"], "the reactants' complex": ["N 0.566 2.143 -2.020", "Si 0.806 1.031 -0.787", "N 2.306 1.189 -0.055", "N 0.490 -0.593 -1.525", "O -0.316 0.967 0.417", "Si -1.318 1.282 1.588", "F -2.833 1.111 1.160", "F -1.072 0.395 2.875", "F -1.175 2.789 2.073", "F 0.756 -2.236 0.496", "O 2.050 -0.809 2.261", "O -1.785 -1.847 0.837", "O -2.343 -0.946 -1.672", "H -0.140 2.014 -2.742", "H 0.833 3.119 -1.918", "H 3.146 1.384 -0.594", "H 2.496 0.676 0.809", "H 0.660 -1.342 -0.781", "H 1.074 -0.801 -2.342", "H -2.808 -0.100 -1.593", "H 1.577 -1.397 1.610", "H 2.817 -1.323 2.551", "H -0.812 -2.060 0.761", "H -2.209 -2.665 1.132", "H -2.254 -1.279 -0.742", "H -0.513 -0.701 -1.800"], "held point 1": ["N 2.345 1.867 0.857", "Si 1.209 1.156 -0.152", "N -0.521 1.465 0.270", "N 1.354 1.688 -1.735", "O 1.267 -0.460 0.135", "Si 1.259 -2.014 0.368", "F 2.087 -2.792 -0.737", "F 1.940 -2.373 1.757", "F -0.186 -2.655 0.411", "F -2.022 0.079 -1.341", "O -0.310 -1.485 -2.566", "O -1.152 -0.241 2.453", "O -3.029 -1.184 0.692", "H 2.592 2.851 0.791", "H 2.634 1.447 1.737", "H -0.758 1.038 1.194", "H -1.176 0.978 -0.430", "H -1.867 -0.649 1.899", "H 2.261 1.802 -2.182", "H -0.767 2.460 0.302", "H 0.599 1.608 -2.413", "H 0.418 -0.908 -2.837", "H -1.601 0.082 3.248", "H -2.670 -0.745 -0.131", "H -2.946 -2.135 0.530", "H -0.959 -0.879 -2.118"], "intermediate 1": ["N 2.056 1.599 1.943", "Si 0.857 0.884 1.008", "N -0.733 0.653 1.907", "N 0.407 1.883 -0.267", "O 1.279 -0.657 0.749", "Si 1.209 -2.193 0.203", "F 1.961 -2.541 -1.202", "F 2.554 -2.702 1.056", "F 0.269 -3.225 1.047", "F -2.195 -0.834 0.256", "O -0.276 -1.903 -0.831", "O -2.233 0.961 -1.671", "O -0.214 -0.366 -2.941", "H 2.672 1.058 2.544", "H 2.057 2.590 2.169", "H -1.415 0.095 1.317", "H -1.186 1.541 2.155", "H -3.104 1.073 -2.079", "H -0.459 1.748 -0.790", "H -0.608 0.131 2.783", "H 1.113 2.362 -0.822", "H -0.156 -1.351 -1.671", "H -2.351 0.294 -0.945", "H -0.954 0.205 -2.611", "H 0.565 0.211 -2.951", "H -1.115 -1.516 -0.357"], "saddle 1": ["N 0.778 -1.703 -0.422", "Si 0.512 -1.164 1.318", "N -1.109 -1.572 1.551", "N 1.498 -1.972 2.414", "O 0.992 0.380 1.252", "Si 0.591 1.931 0.862", "F 1.142 3.132 1.829", "F -0.843 1.922 1.749", "F 1.955 2.137 -0.110", "F -1.047 -0.790 -2.112", "O -2.388 0.844 -0.803", "O -0.376 2.151 -0.541", "O 0.413 1.267 -2.855", "H 0.034 -1.342 -1.095", "H 0.778 -2.726 -0.512", "H -1.942 0.117 -1.374", "H -1.812 -1.370 0.843", "H 0.067 1.956 -1.431", "H 2.432 -1.647 2.649", "H -1.512 -1.555 2.485", "H 1.345 -2.944 2.672", "H -1.400 1.611 -0.610", "H 1.344 1.008 -2.928", "H -3.047 1.285 -1.363", "H -0.086 0.423 -2.681", "H 1.682 -1.379 -0.787"], "intermediate 2": ["N 0.443 -2.060 -0.618", "Si 0.714 -1.112 0.774", "N -0.958 -1.054 1.548", "N 1.869 -1.772 1.800", "O 1.068 0.429 0.487", "Si 0.769 2.048 0.699", "F 1.428 2.769 2.017", "F 2.162 2.460 -0.186", "F -0.630 1.729 1.622", "F -2.875 -0.352 -0.314", "O -1.804 1.161 -1.783", "O -0.202 2.880 -0.388", "O 0.139 -0.312 -2.877", "H -0.469 -2.495 -0.761", "H 1.180 -2.700 -0.914", "H -1.209 -1.932 2.019", "H -1.007 -0.299 2.245", "H 0.298 3.309 -1.099", "H 2.385 -1.211 2.474", "H -1.716 -0.843 0.858", "H 1.926 -2.769 1.995", "H -2.392 0.347 -0.981", "H 0.949 0.206 -3.006", "H -1.317 1.842 -1.253", "H -1.085 0.642 -2.248", "H 0.336 -0.911 -2.113"], "saddle 2": ["N 1.265 2.378 0.667", "Si 0.926 0.729 0.761", "N 0.970 0.369 2.584", "N 2.166 -0.133 -0.032", "O -0.524 0.212 0.339", "Si -1.670 -1.039 0.575", "F -2.566 -2.464 0.546", "F -2.537 -0.318 1.790", "F -0.579 -1.828 1.611", "F -0.450 -2.216 -0.964", "O 0.759 -0.823 -2.445", "O -2.525 -0.457 -0.791", "O -1.277 0.836 -2.790", "H 0.694 3.067 1.152", "H 1.675 2.770 -0.179", "H 0.361 0.994 3.130", "H 0.624 -0.589 2.748", "H -1.777 0.415 -2.036", "H 3.119 0.225 0.026", "H 1.910 0.443 2.993", "H 2.177 -1.150 0.051", "H 0.086 -0.110 -2.660", "H -3.232 -1.049 -1.081", "H 0.104 -1.600 -1.667", "H 1.407 -0.408 -1.825", "H -1.107 1.747 -2.506"], "intermediate 3": ["N -1.425 1.625 0.308", "Si 0.059 0.875 1.088", "N 0.537 1.611 2.508", "N 1.312 1.248 -0.163", "O -0.239 -0.663 1.141", "Si -1.087 -1.947 0.228", "F -1.864 -3.183 -0.658", "F -2.536 -1.616 1.073", "F -0.641 -3.068 1.428", "F 0.398 -2.292 -0.603", "O -1.523 -0.759 -1.033", "O 0.180 0.551 -2.618", "O 2.764 -1.140 -0.010", "H -2.183 1.786 0.984", "H -1.277 2.512 -0.191", "H 0.178 1.317 3.414", "H 0.955 2.539 2.538", "H 0.947 1.129 -1.147", "H 1.742 2.180 -0.088", "H 1.945 -1.639 -0.237", "H -2.281 -1.062 -1.550", "H -1.755 0.894 -0.374", "H -0.452 -0.050 -2.134", "H 0.785 -0.037 -3.095", "H 2.070 0.524 -0.085", "H 3.389 -1.336 -0.724"], "saddle 3": ["N 1.753 0.964 -1.426", "Si 1.024 -0.497 -1.019", "N 2.218 -1.638 -0.667", "N 0.096 -1.271 -2.429", "O -0.175 -0.335 0.079", "Si -1.842 0.529 -0.135", "F -1.182 1.244 -1.546", "F -2.302 -0.827 -1.105", "F -3.358 1.226 -0.421", "F -2.370 -0.272 1.247", "O 0.300 -0.886 2.391", "O -0.300 1.442 3.245", "O -1.299 1.865 0.851", "H 2.623 0.999 -1.950", "H 1.203 1.813 -1.521", "H 3.035 -1.380 -0.118", "H 2.015 -2.632 -0.592", "H -0.923 -1.209 -2.238", "H 0.275 -0.808 -3.328", "H 1.246 -1.078 2.506", "H 0.106 0.006 2.868", "H 0.089 -0.656 1.276", "H 0.321 -2.265 -2.564", "H -1.022 1.462 3.892", "H -0.812 2.529 0.346", "H -0.719 1.675 2.359"], "intermediate 4": ["N -0.895 -0.821 -2.447", "Si -1.260 -0.786 -0.636", "N -1.580 -2.306 -0.004", "N -2.608 0.207 -0.510", "O 0.222 -0.323 -0.059", "Si 1.361 1.200 -0.723", "F -0.064 1.684 -1.522", "F 1.671 0.149 -2.045", "F 2.301 2.402 -1.410", "F 2.615 0.487 0.123", "O 0.925 2.097 0.686", "O 0.890 -1.221 2.220", "O 1.266 1.246 3.189", "H 0.110 -0.623 -2.612", "H -1.424 -0.119 -2.979", "H -2.492 -2.749 -0.082", "H -0.850 -2.956 0.278", "H 0.102 2.593 0.582", "H -2.672 1.098 -0.996", "H 1.106 -0.374 2.700", "H 2.162 1.475 3.478", "H -1.113 -1.734 -2.867", "H 1.718 -1.724 2.189", "H 0.524 -0.708 0.856", "H 1.178 1.622 2.268", "H -3.191 0.185 0.324"], "saddle 4": ["N -0.777 -0.867 -2.444", "Si -1.178 -0.996 -0.642", "N -1.617 -2.550 -0.180", "N -2.495 0.046 -0.492", "O 0.290 -0.606 -0.054", "Si 1.525 1.452 -0.795", "F 0.077 1.706 -1.652", "F 1.928 0.339 -1.973", "F 2.347 2.735 -1.409", "F 2.733 0.830 0.168", "O 0.812 2.120 0.594", "O 0.850 -1.147 2.446", "O 1.451 1.405 3.108", "H 0.010 -1.469 -2.714", "H -0.495 0.099 -2.673", "H -2.550 -2.927 -0.323", "H -0.935 -3.269 0.050", "H -0.078 2.473 0.455", "H -2.480 0.991 -0.869", "H 1.102 -0.253 2.801", "H 1.206 1.734 2.203", "H -1.571 -1.114 -3.047", "H 1.647 -1.693 2.530", "H 0.515 -0.824 0.904", "H 0.820 1.822 3.713", "H -3.136 -0.036 0.294"], "the products' complex": ["N 0.160 0.641 3.048", "Si 0.857 0.237 1.574", "N 2.513 -0.039 1.725", "N 0.263 -1.376 0.921", "O 0.273 1.310 0.489", "Si 0.458 -0.373 -2.952", "F 1.280 -1.165 -1.694", "F -0.853 -1.318 -2.669", "F 1.557 -0.950 -4.011", "F -0.363 0.394 -4.208", "O 0.669 1.066 -2.133", "O -2.496 1.543 0.209", "O -2.351 -1.197 -0.145", "H -2.049 -1.292 -1.064", "H 0.446 0.215 3.926", "H 3.116 0.628 2.202", "H 3.035 -0.604 1.057", "H 0.752 -1.619 0.042", "H -0.754 -1.350 0.659", "H -2.512 -0.230 -0.034", "H 0.292 1.842 -2.576", "H -0.726 1.136 3.121", "H -1.530 1.595 0.385", "H -2.919 1.832 1.032", "H 0.481 1.224 -0.481", "H 0.401 -2.152 1.579"], "saddle 5": ["N 0.442 2.453 -1.926", "Si 0.703 1.315 -0.724", "N 2.264 1.357 -0.113", "N 0.464 -0.416 -1.219", "O -0.551 1.443 0.341", "Si -1.230 1.146 1.742", "F -2.035 2.462 2.158", "F -2.349 0.027 1.724", "F -0.234 0.922 2.953", "F 0.070 -1.258 1.244", "O 2.562 -0.918 1.944", "O -1.916 -2.681 0.339", "O -2.209 -1.113 -1.897", "H -0.488 2.784 -2.173", "H 1.132 2.650 -2.646", "H 2.597 0.622 0.517", "H 2.733 2.245 0.050", "H 0.438 -0.974 -0.322", "H 1.187 -0.789 -1.842", "H -2.845 -0.413 -1.686", "H 1.613 -1.107 1.716", "H 3.041 -1.731 1.727", "H -1.150 -2.185 0.742", "H -1.563 -3.552 0.106", "H -2.201 -1.703 -1.102", "H -0.472 -0.584 -1.654"], "intermediate 5": ["N -1.621 1.924 -1.841", "Si -0.345 1.378 -0.883", "N 0.975 2.414 -1.004", "N -0.017 -0.290 -1.566", "O -0.649 1.028 0.671", "Si -0.104 0.930 2.219", "F 0.028 -0.537 2.948", "F -1.654 1.079 2.849", "F 0.353 2.274 3.025", "F 1.526 0.751 1.701", "O 2.115 -1.352 0.052", "O 0.049 -2.844 1.197", "O -1.936 -2.076 -0.531", "H -1.920 2.896 -1.800", "H -2.388 1.311 -2.112", "H 1.732 2.402 -0.324", "H 1.241 2.860 -1.878", "H 0.114 -0.288 -2.584", "H 0.839 -0.706 -1.143", "H 2.138 -0.615 0.697", "H 0.838 -2.454 0.757", "H 3.038 -1.583 -0.131", "H -1.273 -2.434 0.113", "H -0.077 -2.269 1.971", "H -2.211 -2.838 -1.063", "H -0.792 -0.961 -1.341"], "saddle 6": ["N -0.993 -2.404 -1.911", "Si -0.223 -1.366 -0.824", "N -1.075 -1.773 0.768", "N 1.422 -1.705 -0.746", "O -0.392 0.237 -0.919", "Si -1.507 1.460 -0.661", "F -0.228 2.576 -0.688", "F -2.091 1.880 -2.127", "F -2.275 2.485 0.382", "F -2.706 0.319 -0.329", "O 2.393 1.752 -0.663", "O 2.117 0.806 1.892", "O -0.606 0.739 1.886", "H -0.595 -2.574 -2.833", "H -2.003 -2.528 -1.915", "H -2.090 -1.891 0.653", "H -0.719 -2.629 1.207", "H 2.099 -1.018 -0.426", "H 1.795 -2.650 -0.765", "H 2.928 2.555 -0.750", "H 1.466 2.051 -0.773", "H 2.526 1.424 2.516", "H 2.308 1.179 0.995", "H -0.947 -0.977 1.433", "H 0.378 0.824 1.967", "H -0.982 1.230 2.631"], "intermediate 6": ["N -0.739 -0.349 2.132", "Si -1.267 -0.176 0.358", "N -2.829 -0.777 0.157", "N -1.258 1.511 0.054", "O -0.201 -1.040 -0.446", "Si 1.500 -1.258 -0.676", "F 1.770 -1.828 0.883", "F 1.242 -2.802 -1.298", "F 3.138 -1.372 -1.098", "F 1.794 0.369 -0.171", "O 1.241 -0.567 -2.447", "O 1.666 1.167 2.399", "O -0.218 1.582 -2.578", "H -1.453 0.002 2.783", "H 0.142 0.178 2.341", "H -3.649 -0.304 0.530", "H -3.001 -1.764 -0.018", "H -0.553 2.088 0.516", "H 0.669 0.270 -2.524", "H 2.077 -0.387 -2.908", "H -2.155 1.997 0.071", "H -0.945 1.493 -3.213", "H 2.337 0.757 2.965", "H -0.564 -1.329 2.386", "H 1.910 0.910 1.484", "H -0.653 1.627 -1.683"], "saddle 7": ["N 1.085 0.966 -1.610", "Si 0.802 0.755 0.119", "N 2.180 1.244 0.942", "N -0.613 1.886 0.451", "O 0.307 -0.692 0.530", "Si -1.129 -1.672 0.195", "F -0.638 -2.811 1.358", "F -1.661 -0.453 -0.922", "F -2.518 -2.595 -0.165", "F -2.022 -0.845 1.432", "O -1.202 1.077 3.094", "O 1.306 -1.331 -2.606", "O -0.237 -2.524 -1.090", "H 1.264 -0.235 -2.166", "H 1.909 1.534 -1.835", "H 2.371 0.941 1.894", "H 2.706 2.079 0.690", "H -0.427 2.872 0.229", "H 0.296 1.363 -2.132", "H -1.440 1.590 -0.086", "H -0.878 1.827 1.462", "H -1.568 0.285 2.642", "H 0.648 -1.892 -1.967", "H -1.943 1.456 3.589", "H -0.801 -3.148 -1.568", "H 2.205 -1.679 -2.479"]}, "run_times": ["search by a learned potential (OrbMol-v2) plus a model of solvation (26 atoms): 895 s on 32 vCPUs (AMD EPYC).", "convergence of saddles, with the descents to their ends, by B3LYP-D4 in C-PCM water, in PySCF, 13 runs (26 atoms): 289 to 991 s each on 8 vCPUs (AMD EPYC, Intel Xeon).", "relaxation of the lowest candidates by B3LYP-D4 in C-PCM water, in PySCF, 9 runs (15 to 26 atoms): 354 to 664 s each on 8 vCPUs (AMD EPYC, Intel Xeon).", "vibrations by B3LYP-D4 in C-PCM water, in PySCF, 18 runs (15 to 26 atoms): 196 to 1,361 s each on 16 vCPUs (AMD EPYC, Intel Xeon).", "def2-TZVPD single points in PySCF, in four functionals in SMD water, and in ωB97M-V also in C-PCM and a vacuum, 21 runs (26 atoms): 346 to 657 s each on 8 vCPUs (AMD EPYC, Intel Xeon).", "search by a learned potential (OrbMol-v2) plus a model of solvation, 3 runs (11 to 15 atoms): 99 to 238 s each on 16 vCPUs (AMD EPYC).", "relaxation of the lowest candidates by B3LYP-D4 in C-PCM water, in PySCF, 4 runs (2 to 12 atoms): 12 to 146 s each on 4 vCPUs (AMD EPYC, Intel Xeon).", "vibrations by B3LYP-D4 in C-PCM water, in PySCF, 4 runs (2 to 12 atoms): 7 to 191 s each on 4 vCPUs (AMD EPYC).", "search by a learned potential (OrbMol-v2) plus a model of solvation, 2 runs (2 to 5 atoms): 11 to 22 s each on 4 vCPUs (AMD EPYC, Intel Xeon).", "def2-TZVPD single points in PySCF, in four functionals in SMD water, and in ωB97M-V also in C-PCM and a vacuum, 5 runs (2 to 15 atoms): 11 to 232 s each on 4 vCPUs (AMD EPYC, Intel Xeon)."]}